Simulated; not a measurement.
{"formula": "Sc2SiSe", "space_group": "R-3m", "property": "Bader charges", "method": {"name": "r²SCAN, with Bader's analysis of the density", "program": "our DFT code", "known_error": "In our tests on over 100 crystals, our DFT code's and VASP's mean charges of an element differed by 0.01 e in the median, and by about 0.3 e at most, in perchlorates, where our DFT code's match a calculation with all the electrons."}, "notes": ["A Bader charge is not an oxidation state: in a salt it's usually smaller, and in an alloy it also counts how the atoms share the space.", "Our own script averages the atoms' charges, and gives any maximum of the density on a bond between two like atoms of a non-metal or metalloid to those atoms.", "Electrons between the atoms, as in an electride, count as an atom's unless the density has a maximum there."], "structure": {"cell": {"a": 3.848, "c": 19.329}, "sites": [["Sc", "6c", 0, 0, 0.2547], ["Si", "3a", 0, 0, 0], ["Se", "3b", 0, 0, 0.5]], "relaxed_in": "r²SCAN", "starting_structure": "a calculated one from the Alexandria database"}, "values": {"mean_charges_e": {"Sc": 1.61, "Si": -1.84, "Se": -1.39}, "mean_basin_volumes_Å3": {"Sc": 11.4, "Si": 30.0, "Se": 29.7}}, "ground_state": {"method": "r²SCAN", "program": "our DFT code", "energy_above_hull_meV_per_atom": 57, "magnetic_order": "none"}, "notes_on_the_results": {"notes": ["The remaining notes are on the crystal's structure and ground state.", "Another structure of this formula, one from Alexandria in space group Cmcm, lies 53 meV per atom below the crystal."]}, "run_times": {"this_property": ["Our DFT code, r²SCAN single point with Bader charges (4 atoms, 2,916 k-points): 20 s on 4 vCPUs (AMD EPYC)."]}}